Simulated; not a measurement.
{"formula": "C20H18Br2O4", "space_group": "P-1", "property": "spin–orbit splittings at the band edges", "method": {"name": "r²SCAN with spin–orbit coupling", "program": "dft", "known_error": "In our tests on 11 semiconductors with no atom heavier than tellurium, r²SCAN's split-off energies were typically 5% under the measured ones (in Carrier and Wei, arXiv:cond-mat/0403409), while its gaps are usually too narrow, and its spin splittings have had only one test against measurement (Sakano et al., arXiv:1205.3005)."}, "notes": ["The bands, and so the gap, were made self-consistent with spin–orbit coupling, with no atom moved.", "The crystal has an inversion, which with time reversal keeps every level twofold, so no band's spins are split.", "Coordinates of k are in the reciprocal axes of the conventional cell.", "The remaining notes are on the crystal's structure and ground state.", "In a crystal of molecules, the gap in r²SCAN+rVV10 was typically 35 to 45% narrower than by G₀W₀ in our tests."], "structure": {"cell": {"a": 5.485, "b": 7.103, "c": 12.241, "alpha": 75.06, "beta": 80.67, "gamma": 81.32}, "sites": [["C", "2i", 0.0031, 0.0083, 0.0539], ["C", "2i", 0.0017, 0.2167, 0.7517], ["C", "2i", 0.1062, 0.812, 0.9072], ["C", "2i", 0.1104, 0.634, 0.328], ["C", "2i", 0.1265, 0.8531, 0.1401], ["C", "2i", 0.1862, 0.8416, 0.5735], ["C", "2i", 0.3549, 0.5541, 0.3023], ["C", "2i", 0.3742, 0.7766, 0.1166], ["C", "2i", 0.4642, 0.3896, 0.3883], ["C", "2i", 0.4876, 0.6277, 0.1961], ["H", "2i", 0.0052, 0.5777, 0.4097], ["H", "2i", 0.0007, 0.8693, 0.6177], ["H", "2i", 0.1934, 0.1597, 0.7302], ["H", "2i", 0.1954, 0.6976, 0.9702], ["H", "2i", 0.1769, 0.7973, 0.4956], ["H", "2i", 0.2275, 0.8414, 0.8265], ["H", "2i", 0.2842, 0.9715, 0.5535], ["H", "2i", 0.3211, 0.4311, 0.8242], ["H", "2i", 0.4791, 0.8334, 0.0347], ["O", "2i", 0.3095, 0.6836, 0.652], ["O", "2i", 0.3619, 0.325, 0.4837], ["Br", "2i", 0.1624, 0.3153, 0.1279]], "relaxed_in": "r²SCAN+rVV10", "starting_structure": "a measured one from the Crystallography Open Database"}, "values": {"r²SCAN_gap_without_the_coupling_eV": 2.97, "r²SCAN_gap_with_the_coupling_eV": 2.96, "valence_top_at": "zone-boundary point k = (0.5, 0, 0)", "conduction_bottom_at": "zone-boundary point k = (0, 0, 0.5)", "valence_spin_splitting_meV": 0, "valence_spin_splitting_coefficient_α_eV_Å": 0, "conduction_spin_splitting_meV": 0, "conduction_spin_splitting_coefficient_α_eV_Å": 0}, "ground_state": {"method": "r²SCAN+rVV10", "program": "dft", "energy_above_hull_meV_per_atom": 208, "magnetic_order": "none"}, "notes_on_the_results": {"notes": ["Without the coupling, neither edge is a threefold level that lies clear of the other bands, so no split-off energy is given.", "The remaining notes are on the crystal's structure and ground state.", "Its volume ends 5% smaller than in the measured structure from which it began. The calculation leaves out thermal and zero-point expansion."]}, "run_times": {"this_property": ["r²SCAN single point, 2 runs (44 atoms): 6 s (24 k-points) and 16 s (105 k-points) on 16 vCPUs (Intel Xeon).", "r²SCAN single point with band energies, 3 runs (44 atoms, 24 k-points): from 13 s (bands at 15 k-points) to 25 s (bands at 111 k-points) on 16 vCPUs (Intel Xeon), summing to 60 s.", "r²SCAN+SOC single point with band energies (44 atoms, 24 k-points, with a search for the band edges over many further k-points): 25 s on 16 vCPUs (Intel Xeon).", "Together these used 29 vCPU-minutes."]}}